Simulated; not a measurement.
{"formula": "Rb3Tl2I5", "space_group": "C2/m", "property": "point defect", "of": {"defect": "Tl vacancy"}, "method": {"name": "r²SCAN+rVV10 supercell at one k-point, searched from several starting structures in PBEsol, corrected for its size, and set against HSE06's band edges", "program": "VASP 6.6.1, with our DFT code for the band edges and the permittivity, and pydefect 0.10.1 for the correction", "known_error": "This sort of defect wasn't checked systematically, but donors' levels deeper than 0.1 eV were 0.4 eV from measured ones on average, and anion vacancies' 0.6 eV, and localised holes were up to 0.8 eV too deep; formation energies were 0.5 eV off for Schottky and Frenkel pairs, nearly all in halides, and a like calculation of neutral oxygen vacancies was 0.8 eV off."}, "notes": ["Charges from +1 to −1 were calculated, in a supercell of 50 atoms whose images lie 12.4 Å apart. There, at one mean-value k-point, away from Γ, VASP relaxed eight defect structures with PBEsol, and then, with r²SCAN+rVV10, the best at each charge that the defect held. A relaxation stops, often at its first step in the second functional, once it is predicted to gain under 4 meV more in the first or 8 meV in the second, and that gain is counted. One that runs out of steps may have up to 50 meV left. The size correction (after Kumagai and Oba) uses a static permittivity of 6.9 to 8.9 by axis.", "In such a compound of Tl, HSE06's gap may be too wide as well as too narrow, and the levels' depths err with it. The edges' error also passes into the formation energies of charged states, and of those with a shallow or localised carrier.", "The remaining notes are on the crystal's structure and ground state.", "Without spin–orbit coupling, the gap in r²SCAN+rVV10 of a halide of Tl or Pb is typically about 10% too narrow.", "With spin–orbit coupling a gap in r²SCAN+rVV10 is usually too narrow, so it needn't be nearer the real one than the gap without."], "caution": "Some of these results are doubtful; see the notes after them.", "structure": {"cell": {"a": 16.777, "b": 5.072, "c": 12.377, "beta": 119.38}, "sites": [["Rb", "2a", 0, 0, 0], ["Rb", "4i", 0.2038, 0, 0.7958], ["Tl", "4i", 0.4021, 0, 0.5961], ["I", "2c", 0, 0, 0.5], ["I", "4i", 0.1962, 0, 0.3111], ["I", "4i", 0.402, 0, 0.1075]], "relaxed_in": "r²SCAN+rVV10", "starting_structure": "a calculated one from the Alexandria database"}, "values": {"host_band_gap_eV": 3.81, "stable_charges": [0, -1], "further_charges_may_be_stable": true, "transition_levels": [{"charges": "0/-1", "above_valence_band_eV": 0.85, "below_conduction_band_eV": 2.95, "kind": "hole localised at the defect"}], "formation_energy_with_fermi_level_at_valence_band_top_eV": {"0": 1.52, "-1": 2.37}, "formation_energy_with_fermi_level_in_mid_gap_eV": 0.47, "growth_for_these_energies": {"favours_the_defect": "most", "chemical_potentials_from_elements_at_0_K_eV": {"Tl": -0.39}, "in_equilibrium_with": ["the phases into which the crystal would decompose, in its place", "I₂ gas at 1000 K and 1 bar", "solid TlI from the Materials Project"]}, "opposite_growth": {"chemical_potentials_from_elements_at_0_K_eV": {"Tl": 0.0}, "in_equilibrium_with": ["the phases into which the crystal would decompose, in its place", "elemental Tl"], "adds_to_formation_energy_eV": 0.39}, "unpaired_electrons": {"0": 1, "-1": 0}}, "ground_state": {"method": "r²SCAN+rVV10", "program": "our DFT code", "energy_above_hull_meV_per_atom": 13, "magnetic_order": "none"}, "notes_on_the_results": {"notes": ["Aligned by the mean electrostatic potential, HSE06's valence-band top lies 0.22 eV below r²SCAN+rVV10's, and its conduction-band bottom 0.19 eV above r²SCAN+rVV10's, whose gap is 3.40 eV with the supercell's settings. These values leave out spin–orbit coupling, which narrows the ground state's gap by 0.44 eV. Unless it is said below, a deep level stays put while those edges move, so its depth changes by that edge's shift.", "At the level (0/−1) the hole is localised on and around one Tl (one with 6 I neighbours). Its energy is taken from the orbital that it empties, in the distorted cell with that orbital filled, since r²SCAN would spread it out, and moves with the valence-band top from r²SCAN to HSE06. In our tests holes that spread this far over their neighbours came out 0.2 to 0.3 eV too deep in a cell of the usual size. It isn't known whether the defect can turn positive, since no starting structure put a second hole into the first one's distortion.", "At a charge of −1, its 6 nearest I (at first 3.52 Å away) move about 0.15 Å outwards. At a charge of 0 the defect has the localised hole. 36% of its orbital is on one Tl, with 52% in all on five I nearby. The Tl's 6 bonds to I, of 3.43 to 3.59 Å, shorten by between 0.18 and 0.35 Å.", "These energies put the crystal 13 meV per atom above its competing phases of other formulas, which is within the functional's error, so it is taken as level with them, which narrows the chemical potentials' range or fixes them.", "The following capture's numbers are only for information, and aren't settled, since the carrier is loosely trapped, and in GaN such a one's emission came out 0.8 eV too low. At a charge of 0 the defect can capture an electron from the conduction-band bottom, which frees 2.95 eV. The atoms then move, by 7.8 amu^½ Å in mass-weighted distance, and give 0.68 eV to phonons, so the emission peaks at 2.27 eV. Of that relaxation, 0.20 eV is the correction for the cell's size, mostly for the ions' polarisation beyond it. The motion and its forces are only those within the cell. By the forces that set off that motion, the phonons' mean energy is 10 meV, and so the Huang–Rhys factor is 67. That makes the band 0.19 eV wide at half its height in the cold, and 0.44 eV at 300 K. The two states' parabolas cross 1.9 eV up, which is the classical barrier to capture without light. Any error in HSE06's gap passes into these energies.", "These further numbers aren't settled. A state at a charge of +1 isn't counted, since this method can't put a further, loosely held hole on the same footing as the trapped first one. If it is counted, then by r²SCAN+rVV10's own states, at +1, 0 and −1, without the trapped one, (+1/0) lies 0.16 eV above the valence-band top. A carrier in a wide orbital is counted from its band edge there, and moves with it from r²SCAN to HSE06. The energy of so spread a hole depends on the cell. At its one k-point, the perfect crystal's highest filled level lies 0.02 eV below the valence-band top.", "By this method a hole also traps itself in the perfect crystal, by 0.43 eV, so no more than the rest of its depth binds it to the defect.", "I₂ is taken as no richer than at 1000 K and 1 bar, and all else is at 0 K. With the Fermi level less than 1.43 eV below the conduction-band bottom its energy is below zero, so it would form until it had pushed the Fermi level back."]}, "run_times": {"this_property": ["Our DFT code, r²SCAN single point, 2 runs (10 atoms): 10 s (20 k-points) and 22 s (108 k-points) on 4 vCPUs (Intel Xeon).", "Our DFT code, r²SCAN single point with band energies (10 atoms, 20 k-points, bands at 62 k-points): 12 s on 16 vCPUs (Intel Xeon).", "Our DFT code, r²SCAN single point with band energies, 2 runs (10 atoms): 16 s (54 k-points, bands at 4 k-points) and 44 s (20 k-points, bands at 44 k-points) on 4 vCPUs (Intel Xeon).", "Our DFT code, HSE06 single point with band energies (10 atoms, 16 k-points, bands at 4 k-points): 77 s on 16 vCPUs (AMD EPYC).", "Our DFT code, r²SCAN DFPT Γ-point phonons, permittivity and Born charges with their ground state (10 atoms, 20 k-points, further k-points of its own for the field's response): 71 s on 16 vCPUs (Intel Xeon).", "pydefect, finite-size charge corrections, 16 runs: 2 to 6 s each on 4 vCPUs, summing to 53 s.", "Its runs, timed or not, include those on the perfect crystal, and any on an element, but not those behind its hull of competing phases."]}}